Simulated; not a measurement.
{"material": "amorphous Ta₀.₉Al₀.₁O₂.₄ on 4H-SiC", "family": "amorphous insulators on GaN and silicon carbide", "design": {"channel": "4H-SiC", "host": "Ta", "guest": "Al", "share": 0.1, "nitrogen": 0}, "what": "one periodic stack of amorphous Ta₀.₉Al₀.₁O₂.₄ and 4H-SiC(0001), with two interfaces", "formula": "Al3Ta25C120H24O79Si120", "method": "Quenched from the melt with the learned potential PET-MAD, and partly relaxed in r²SCAN with the channel's inner planes held. The barriers use this stack's line-up, HSE06 edges for the channel, and dielectric-dependent PBE0 edges for the vibrating glass. The channel is two mirrored halves, whose backs are capped with hydrogen and face each other across a gap.", "check_against_measurements": {"summary": "Barriers for holes were compared with 18 photoemission values from three groups, mostly of simple oxides on GaN. A change of insulator within one group's values was 0.63 eV off, against 1.03 eV for predicting no change, but among the metal oxides alone it was hardly better than predicting no change. Barriers for electrons failed the same check (1.6 eV off, no better than no change), and oxynitrides, the interface's own dipole and the other properties are unchecked.", "properties": {"barrier for holes": {"bar": "missed, with an error in a change of 0.63 eV, where 0.5 was allowed and predicting no change gives 1.03", "least_change_taken_as_resolved": "0.65 eV"}}, "failed": {"barrier for electrons": "an error in a change of 1.63 eV, against a bar of 0.50 and 1.60 for predicting no change"}}, "caveats": ["The hybrid's gaps of these glasses can miss those of real films by about 2 eV either way. Silica's is 9.9 eV against a measured 8.9 (Afanas'ev and Stesmans, 2000), and MgO's barriers on GaN are 2.3 eV for holes and 0.1 for electrons, against a measured 1.2 and 2.8 (Supardan and colleagues, 2019)."], "caution": "Some of these results are doubtful; see the notes after them.", "quench_ps": 13.8, "barriers_ev": {"electrons": 0.472, "holes": 2.137}, "r2scan_gap_at_one_k_point_ev": 2.698, "largest_force_left_ev_angstrom": 0.207, "structure_from_learned_potential": {"lattice_angstrom": [[9.228, 5.328, 0.0], [-9.228, 5.328, 0.0], [0.0, 0.0, 45.563]], "sites_fractional": [["Si", 0.9994, 0.5031, 0.6019], ["Si", 0.1723, 0.8373, 0.6031], ["Si", 0.9955, 0.9987, 0.6009], ["Si", 0.1679, 0.3351, 0.6001], ["Si", 0.3323, 0.665, 0.6012], ["Si", 0.3324, 0.1662, 0.6017], ["Si", 0.4986, 0.5026, 0.6024], ["Si", 0.6601, 0.8315, 0.6022], ["Si", 0.5021, 0.0024, 0.5989], ["Si", 0.6665, 0.3331, 0.6004], ["Si", 0.8279, 0.6631, 0.6002], ["Si", 0.8301, 0.1653, 0.6015], ["C", 0.1656, 0.6675, 0.5885], ["C", 0.3341, 0.0015, 0.5867], ["C", 0.1649, 0.1658, 0.5876], ["C", 0.3328, 0.499, 0.5869], ["C", 0.4973, 0.8333, 0.5869], ["C", 0.4996, 0.3353, 0.5886], ["C", 0.6643, 0.6675, 0.5874], ["C", 0.8292, 0.999, 0.5879], ["C", 0.6687, 0.1687, 0.5866], ["C", 0.8328, 0.4992, 0.5868], ["C", 0.0, 0.8326, 0.5892], ["C", 0.9983, 0.334, 0.5886], ["Si", 0.1665, 0.6671, 0.5467], ["Si", 0.3331, 0.9999, 0.546], ["Si", 0.1666, 0.1664, 0.5462], ["Si", 0.3335, 0.4998, 0.546], ["Si", 0.4994, 0.833, 0.546], ["Si", 0.4998, 0.334, 0.5466], ["Si", 0.6659, 0.6667, 0.5463], ["Si", 0.8321, 0.9996, 0.5463], ["Si", 0.6673, 0.1671, 0.5456], ["Si", 0.8334, 0.4998, 0.5458], ["Si", 0.0004, 0.8333, 0.5468], ["Si", 0.9995, 0.3336, 0.5464], ["C", 0.1667, 0.5, 0.5325], ["C", 0.3333, 0.8333, 0.5325], ["C", 0.1667, 1.0, 0.5325], ["C", 0.3333, 0.3333, 0.5325], ["C", 0.5, 0.6667, 0.5325], ["C", 0.5, 0.1667, 0.5325], ["C", 0.6667, 0.5, 0.5325], ["C", 0.8333, 0.8333, 0.5325], ["C", 0.6667, 1.0, 0.5325], ["C", 0.8333, 0.3333, 0.5325], ["C", 0.0, 0.6667, 0.5325], ["C", 0.0, 0.1667, 0.5325], ["Si", 0.1667, 0.5, 0.4909], ["Si", 0.3333, 0.8333, 0.4909], ["Si", 0.1667, 1.0, 0.4909], ["Si", 0.3333, 0.3333, 0.4909], ["Si", 0.5, 0.6667, 0.4909], ["Si", 0.5, 0.1667, 0.4909], ["Si", 0.6667, 0.5, 0.4909], ["Si", 0.8333, 0.8333, 0.4909], ["Si", 0.6667, 1.0, 0.4909], ["Si", 0.8333, 0.3333, 0.4909], ["Si", 0.0, 0.6667, 0.4909], ["Si", 0.0, 0.1667, 0.4909], ["C", 0.1667, 0.6667, 0.4771], ["C", 0.3333, 0.0, 0.4771], ["C", 0.1667, 0.1667, 0.4771], ["C", 0.3333, 0.5, 0.4771], ["C", 0.5, 0.8333, 0.4771], ["C", 0.5, 0.3333, 0.4771], ["C", 0.6667, 0.6667, 0.4771], ["C", 0.8333, 0.0, 0.4771], ["C", 0.6667, 0.1667, 0.4771], ["C", 0.8333, 0.5, 0.4771], ["C", 0.0, 0.8333, 0.4771], ["C", 0.0, 0.3333, 0.4771], ["Si", 0.1667, 0.6667, 0.4357], ["Si", 0.3333, 0.0, 0.4357], ["Si", 0.1667, 0.1667, 0.4357], ["Si", 0.3333, 0.5, 0.4357], ["Si", 0.5, 0.8333, 0.4357], ["Si", 0.5, 0.3333, 0.4357], ["Si", 0.6667, 0.6667, 0.4357], ["Si", 0.8333, 0.0, 0.4357], ["Si", 0.6667, 0.1667, 0.4357], ["Si", 0.8333, 0.5, 0.4357], ["Si", 0.0, 0.8333, 0.4357], ["Si", 0.0, 0.3333, 0.4357], ["C", 1.0, 0.5, 0.422], ["C", 0.1667, 0.8333, 0.422], ["C", 0.0, 0.0, 0.422], ["C", 0.1667, 0.3333, 0.422], ["C", 0.3333, 0.6667, 0.422], ["C", 0.3333, 0.1667, 0.422], ["C", 0.5, 0.5, 0.422], ["C", 0.6667, 0.8333, 0.422], ["C", 0.5, 1.0, 0.422], ["C", 0.6667, 0.3333, 0.422], ["C", 0.8333, 0.6667, 0.422], ["C", 0.8333, 0.1667, 0.422], ["Si", 1.0, 0.5, 0.3804], ["Si", 0.1667, 0.8333, 0.3804], ["Si", 0.0, 0.0, 0.3804], ["Si", 0.1667, 0.3333, 0.3804], ["Si", 0.3333, 0.6667, 0.3804], ["Si", 0.3333, 0.1667, 0.3804], ["Si", 0.5, 0.5, 0.3804], ["Si", 0.6667, 0.8333, 0.3804], ["Si", 0.5, 1.0, 0.3804], ["Si", 0.6667, 0.3333, 0.3804], ["Si", 0.8333, 0.6667, 0.3804], ["Si", 0.8333, 0.1667, 0.3804], ["C", 0.1667, 0.6667, 0.3666], ["C", 0.3333, 0.0, 0.3666], ["C", 0.1667, 0.1667, 0.3666], ["C", 0.3333, 0.5, 0.3666], ["C", 0.5, 0.8333, 0.3666], ["C", 0.5, 0.3333, 0.3666], ["C", 0.6667, 0.6667, 0.3666], ["C", 0.8333, 0.0, 0.3666], ["C", 0.6667, 0.1667, 0.3666], ["C", 0.8333, 0.5, 0.3666], ["C", 0.0, 0.8333, 0.3666], ["C", 0.0, 0.3333, 0.3666], ["H", 0.1667, 0.6667, 0.3431], ["H", 0.3333, 0.0, 0.3431], ["H", 0.1667, 0.1667, 0.3431], ["H", 0.3333, 0.5, 0.3431], ["H", 0.5, 0.8333, 0.3431], ["H", 0.5, 0.3333, 0.3431], ["H", 0.6667, 0.6667, 0.3431], ["H", 0.8333, 0.0, 0.3431], ["H", 0.6667, 0.1667, 0.3431], ["H", 0.8333, 0.5, 0.3431], ["H", 0.0, 0.8333, 0.3431], ["H", 0.0, 0.3333, 0.3431], ["Si", 0.0029, 0.5116, 0.9967], ["Si", 0.1652, 0.838, 0.0002], ["Si", 0.0002, 0.0067, 0.0001], ["Si", 0.1631, 0.3341, 0.9987], ["Si", 0.3361, 0.6719, 0.9999], ["Si", 0.334, 0.1709, 0.9995], ["Si", 0.5007, 0.5081, 0.9994], ["Si", 0.6662, 0.8381, 0.0013], ["Si", 0.5008, 0.0031, 0.0033], ["Si", 0.6671, 0.342, 0.0006], ["Si", 0.8338, 0.6719, 0.001], ["Si", 0.8311, 0.1695, 0.9995], ["C", 0.1688, 0.6718, 0.0129], ["C", 0.3323, 0.0038, 0.0139], ["C", 0.1679, 0.1711, 0.0138], ["C", 0.3316, 0.502, 0.0127], ["C", 0.4995, 0.835, 0.0154], ["C", 0.4993, 0.3396, 0.0134], ["C", 0.6667, 0.6707, 0.0143], ["C", 0.8328, 0.0047, 0.0141], ["C", 0.6678, 0.1742, 0.0141], ["C", 0.8362, 0.5057, 0.0136], ["C", 0.9993, 0.8386, 0.0139], ["C", 0.9984, 0.3397, 0.0118], ["Si", 0.1668, 0.6671, 0.0547], ["Si", 0.3325, 0.0005, 0.0554], ["Si", 0.167, 0.1676, 0.055], ["Si", 0.3329, 0.4999, 0.0547], ["Si", 0.4996, 0.833, 0.056], ["Si", 0.4996, 0.3346, 0.055], ["Si", 0.6666, 0.6671, 0.0555], ["Si", 0.8334, 0.001, 0.0553], ["Si", 0.6676, 0.1686, 0.0555], ["Si", 0.8344, 0.5007, 0.055], ["Si", 0.9998, 0.8343, 0.0553], ["Si", 0.9997, 0.3349, 0.0542], ["C", 0.1667, 0.5, 0.069], ["C", 0.3333, 0.8333, 0.069], ["C", 0.1667, 1.0, 0.069], ["C", 0.3333, 0.3333, 0.069], ["C", 0.5, 0.6667, 0.069], ["C", 0.5, 0.1667, 0.069], ["C", 0.6667, 0.5, 0.069], ["C", 0.8333, 0.8333, 0.069], ["C", 0.6667, 1.0, 0.069], ["C", 0.8333, 0.3333, 0.069], ["C", 0.0, 0.6667, 0.069], ["C", 0.0, 0.1667, 0.069], ["Si", 0.1667, 0.5, 0.1105], ["Si", 0.3333, 0.8333, 0.1105], ["Si", 0.1667, 1.0, 0.1105], ["Si", 0.3333, 0.3333, 0.1105], ["Si", 0.5, 0.6667, 0.1105], ["Si", 0.5, 0.1667, 0.1105], ["Si", 0.6667, 0.5, 0.1105], ["Si", 0.8333, 0.8333, 0.1105], ["Si", 0.6667, 1.0, 0.1105], ["Si", 0.8333, 0.3333, 0.1105], ["Si", 0.0, 0.6667, 0.1105], ["Si", 0.0, 0.1667, 0.1105], ["C", 0.1667, 0.6667, 0.1244], ["C", 0.3333, 0.0, 0.1244], ["C", 0.1667, 0.1667, 0.1244], ["C", 0.3333, 0.5, 0.1244], ["C", 0.5, 0.8333, 0.1244], ["C", 0.5, 0.3333, 0.1244], ["C", 0.6667, 0.6667, 0.1244], ["C", 0.8333, 0.0, 0.1244], ["C", 0.6667, 0.1667, 0.1244], ["C", 0.8333, 0.5, 0.1244], ["C", 0.0, 0.8333, 0.1244], ["C", 0.0, 0.3333, 0.1244], ["Si", 0.1667, 0.6667, 0.1658], ["Si", 0.3333, 0.0, 0.1658], ["Si", 0.1667, 0.1667, 0.1658], ["Si", 0.3333, 0.5, 0.1658], ["Si", 0.5, 0.8333, 0.1658], ["Si", 0.5, 0.3333, 0.1658], ["Si", 0.6667, 0.6667, 0.1658], ["Si", 0.8333, 0.0, 0.1658], ["Si", 0.6667, 0.1667, 0.1658], ["Si", 0.8333, 0.5, 0.1658], ["Si", 0.0, 0.8333, 0.1658], ["Si", 0.0, 0.3333, 0.1658], ["C", 1.0, 0.5, 0.1795], ["C", 0.1667, 0.8333, 0.1795], ["C", 0.0, 0.0, 0.1795], ["C", 0.1667, 0.3333, 0.1795], ["C", 0.3333, 0.6667, 0.1795], ["C", 0.3333, 0.1667, 0.1795], ["C", 0.5, 0.5, 0.1795], ["C", 0.6667, 0.8333, 0.1795], ["C", 0.5, 1.0, 0.1795], ["C", 0.6667, 0.3333, 0.1795], ["C", 0.8333, 0.6667, 0.1795], ["C", 0.8333, 0.1667, 0.1795], ["Si", 1.0, 0.5, 0.221], ["Si", 0.1667, 0.8333, 0.221], ["Si", 0.0, 0.0, 0.221], ["Si", 0.1667, 0.3333, 0.221], ["Si", 0.3333, 0.6667, 0.221], ["Si", 0.3333, 0.1667, 0.221], ["Si", 0.5, 0.5, 0.221], ["Si", 0.6667, 0.8333, 0.221], ["Si", 0.5, 1.0, 0.221], ["Si", 0.6667, 0.3333, 0.221], ["Si", 0.8333, 0.6667, 0.221], ["Si", 0.8333, 0.1667, 0.221], ["C", 0.1667, 0.6667, 0.2349], ["C", 0.3333, 0.0, 0.2349], ["C", 0.1667, 0.1667, 0.2349], ["C", 0.3333, 0.5, 0.2349], ["C", 0.5, 0.8333, 0.2349], ["C", 0.5, 0.3333, 0.2349], ["C", 0.6667, 0.6667, 0.2349], ["C", 0.8333, 0.0, 0.2349], ["C", 0.6667, 0.1667, 0.2349], ["C", 0.8333, 0.5, 0.2349], ["C", 0.0, 0.8333, 0.2349], ["C", 0.0, 0.3333, 0.2349], ["H", 0.1667, 0.6667, 0.2584], ["H", 0.3333, 0.0, 0.2584], ["H", 0.1667, 0.1667, 0.2584], ["H", 0.3333, 0.5, 0.2584], ["H", 0.5, 0.8333, 0.2584], ["H", 0.5, 0.3333, 0.2584], ["H", 0.6667, 0.6667, 0.2584], ["H", 0.8333, 0.0, 0.2584], ["H", 0.6667, 0.1667, 0.2584], ["H", 0.8333, 0.5, 0.2584], ["H", 0.0, 0.8333, 0.2584], ["H", 0.0, 0.3333, 0.2584], ["O", 0.9679, 0.8058, 0.9134], ["O", 0.1223, 0.1409, 0.69], ["O", 0.5173, 0.5341, 0.9628], ["O", 0.3591, 0.676, 0.9639], ["O", 0.1494, 0.6165, 0.7948], ["O", 0.5154, 0.3791, 0.9164], ["O", 0.1464, 0.3178, 0.9632], ["Ta", 0.1969, 0.2257, 0.8071], ["Al", 0.829, 0.8416, 0.9031], ["O", 0.6797, 0.3304, 0.6367], ["Ta", 0.2972, 0.5545, 0.8146], ["O", 0.0431, 0.8126, 0.7949], ["Ta", 0.0329, 0.1933, 0.725], ["O", 0.0014, 0.0235, 0.9649], ["O", 0.6679, 0.6794, 0.9183], ["O", 0.438, 0.9287, 0.8647], ["O", 0.8245, 0.162, 0.6387], ["O", 0.4976, 0.5183, 0.6382], ["O", 0.9228, 0.0101, 0.739], ["O", 0.9883, 0.51, 0.6387], ["O", 0.4822, 0.754, 0.7356], ["Ta", 0.67, 0.4112, 0.7555], ["O", 0.9186, 0.6024, 0.8361], ["Ta", 0.4912, 0.9041, 0.7141], ["O", 0.3435, 0.1734, 0.9638], ["O", 0.7553, 0.2396, 0.9145], ["O", 0.3836, 0.5643, 0.7777], ["O", 0.0282, 0.3102, 0.9071], ["Ta", 0.3717, 0.0563, 0.8461], ["O", 0.941, 0.266, 0.7504], ["Ta", 0.4889, 0.6614, 0.6639], ["O", 0.3643, 0.1407, 0.8805], ["O", 0.4178, 0.8008, 0.6809], ["O", 0.8179, 0.1543, 0.9633], ["O", 0.8655, 0.4731, 0.7486], ["O", 0.1601, 0.3277, 0.6366], ["O", 0.6527, 0.8335, 0.9656], ["Ta", 0.0536, 0.7118, 0.9315], ["O", 0.6373, 0.8201, 0.6372], ["Ta", 0.7316, 0.404, 0.8301], ["Ta", 0.9484, 0.8938, 0.7712], ["O", 0.332, 0.1542, 0.6371], ["O", 0.1578, 0.5446, 0.7404], ["O", 0.3681, 0.9418, 0.7377], ["O", 0.0169, 0.0793, 0.7937], ["O", 0.2287, 0.1113, 0.8332], ["O", 0.7778, 0.8209, 0.8657], ["O", 0.8487, 0.371, 0.8013], ["O", 0.8387, 0.3591, 0.8604], ["O", 0.8102, 0.6336, 0.6356], ["O", 0.5141, 0.0257, 0.6349], ["Ta", 0.0978, 0.7245, 0.8228], ["O", 0.1204, 0.3716, 0.7965], ["O", 0.8265, 0.6619, 0.9649], ["O", 0.1856, 0.8572, 0.8539], ["Ta", 0.3413, 0.0605, 0.7661], ["O", 0.5596, 0.2213, 0.8341], ["Al", 0.3512, 0.0143, 0.6525], ["Ta", 0.5086, 0.7045, 0.9368], ["O", 0.3462, 0.9807, 0.8021], ["O", 0.5169, 0.0011, 0.9684], ["O", 0.2971, 0.3993, 0.8333], ["O", 0.5414, 0.212, 0.7537], ["O", 0.1831, 0.1546, 0.9162], ["O", 0.8378, 0.5205, 0.9162], ["O", 0.4709, 0.0812, 0.6835], ["Ta", 0.8349, 0.5061, 0.661], ["O", 0.1471, 0.8341, 0.9647], ["O", 0.4925, 0.0985, 0.9226], ["O", 0.3342, 0.2351, 0.781], ["O", 0.788, 0.7983, 0.8014], ["O", 0.4974, 0.685, 0.8303], ["Ta", 0.0299, 0.1746, 0.66], ["O", 0.8413, 0.7456, 0.7448], ["O", 0.9828, 0.0092, 0.6368], ["O", 0.6643, 0.3633, 0.9646], ["Ta", 0.6655, 0.153, 0.6685], ["O", 0.606, 0.4983, 0.7292], ["Ta", 0.9971, 0.4328, 0.7724], ["Ta", 0.3251, 0.5402, 0.7363], ["O", 0.9512, 0.2366, 0.6907], ["O", 0.3396, 0.6512, 0.6359], ["Ta", 0.6808, 0.7038, 0.8346], ["O", 0.655, 0.523, 0.8468], ["Ta", 0.6437, 0.0662, 0.9361], ["O", 0.6504, 0.7171, 0.6889], ["O", 0.5792, 0.8898, 0.917], ["O", 0.2219, 0.3281, 0.7381], ["Ta", 0.9169, 0.3948, 0.8975], ["O", 0.1517, 0.9908, 0.7537], ["O", 0.0122, 0.5435, 0.961], ["O", 0.2014, 0.8578, 0.6384], ["O", 0.0834, 0.5963, 0.8982], ["Al", 0.7422, 0.6653, 0.7129], ["Ta", 0.2976, 0.7546, 0.8831], ["Ta", 0.6851, 0.5144, 0.9382], ["O", 0.6664, 0.4658, 0.7937], ["Ta", 0.0333, 0.164, 0.9339], ["O", 0.3775, 0.6529, 0.9027], ["Ta", 0.379, 0.1852, 0.9218], ["O", 0.361, 0.5358, 0.6952], ["O", 0.6814, 0.0417, 0.6989], ["O", 0.7559, 0.3327, 0.6866], ["O", 0.2442, 0.8361, 0.9142], ["O", 0.8579, 0.6225, 0.6922], ["O", 0.8673, 0.0133, 0.9148], ["O", 0.2265, 0.641, 0.846]]}, "structure_after_r2scan": {"lattice_angstrom": [[9.228, 5.328, 0.0], [-9.228, 5.328, 0.0], [0.0, 0.0, 45.563]], "sites_fractional": [["Si", 0.9987, 0.5014, 0.6023], ["Si", 0.172, 0.8369, 0.6035], ["Si", 0.9947, 0.9962, 0.6006], ["Si", 0.1663, 0.3324, 0.6005], ["Si", 0.3325, 0.6638, 0.6017], ["Si", 0.3318, 0.1652, 0.6012], ["Si", 0.4992, 0.5, 0.6019], ["Si", 0.661, 0.8284, 0.6024], ["Si", 0.501, 0.0003, 0.5994], ["Si", 0.665, 0.3321, 0.6002], ["Si", 0.8294, 0.6623, 0.6004], ["Si", 0.8297, 0.1636, 0.6024], ["C", 0.1662, 0.6666, 0.5892], ["C", 0.334, 0.0002, 0.5868], ["C", 0.1639, 0.1644, 0.5876], ["C", 0.3322, 0.4978, 0.5875], ["C", 0.4977, 0.8316, 0.5876], ["C", 0.4989, 0.3337, 0.5881], ["C", 0.6651, 0.6657, 0.5875], ["C", 0.8282, 0.997, 0.5881], ["C", 0.6678, 0.1671, 0.5872], ["C", 0.8326, 0.4978, 0.5868], ["C", 0.0003, 0.8313, 0.589], ["C", 0.9978, 0.3328, 0.589], ["Si", 0.1666, 0.6669, 0.5469], ["Si", 0.3331, 0.9996, 0.546], ["Si", 0.1663, 0.1662, 0.5462], ["Si", 0.3332, 0.4995, 0.5462], ["Si", 0.4994, 0.8327, 0.5462], ["Si", 0.4998, 0.3337, 0.5464], ["Si", 0.6662, 0.6665, 0.5463], ["Si", 0.8317, 0.9992, 0.5465], ["Si", 0.6674, 0.1669, 0.5459], ["Si", 0.8334, 0.4994, 0.5459], ["Si", 0.0005, 0.833, 0.5467], ["Si", 0.9992, 0.3332, 0.5467], ["C", 0.1667, 0.5, 0.5325], ["C", 0.3333, 0.8333, 0.5325], ["C", 0.1667, 1.0, 0.5325], ["C", 0.3333, 0.3333, 0.5325], ["C", 0.5, 0.6667, 0.5325], ["C", 0.5, 0.1667, 0.5325], ["C", 0.6667, 0.5, 0.5325], ["C", 0.8333, 0.8333, 0.5325], ["C", 0.6667, 1.0, 0.5325], ["C", 0.8333, 0.3333, 0.5325], ["C", 0.0, 0.6667, 0.5325], ["C", 0.0, 0.1667, 0.5325], ["Si", 0.1667, 0.5, 0.4909], ["Si", 0.3333, 0.8333, 0.4909], ["Si", 0.1667, 1.0, 0.4909], ["Si", 0.3333, 0.3333, 0.4909], ["Si", 0.5, 0.6667, 0.4909], ["Si", 0.5, 0.1667, 0.4909], ["Si", 0.6667, 0.5, 0.4909], ["Si", 0.8333, 0.8333, 0.4909], ["Si", 0.6667, 1.0, 0.4909], ["Si", 0.8333, 0.3333, 0.4909], ["Si", 0.0, 0.6667, 0.4909], ["Si", 0.0, 0.1667, 0.4909], ["C", 0.1667, 0.6667, 0.4771], ["C", 0.3333, 0.0, 0.4771], ["C", 0.1667, 0.1667, 0.4771], ["C", 0.3333, 0.5, 0.4771], ["C", 0.5, 0.8333, 0.4771], ["C", 0.5, 0.3333, 0.4771], ["C", 0.6667, 0.6667, 0.4771], ["C", 0.8333, 0.0, 0.4771], ["C", 0.6667, 0.1667, 0.4771], ["C", 0.8333, 0.5, 0.4771], ["C", 0.0, 0.8333, 0.4771], ["C", 0.0, 0.3333, 0.4771], ["Si", 0.1667, 0.6667, 0.4357], ["Si", 0.3333, 0.0, 0.4357], ["Si", 0.1667, 0.1667, 0.4357], ["Si", 0.3333, 0.5, 0.4357], ["Si", 0.5, 0.8333, 0.4357], ["Si", 0.5, 0.3333, 0.4357], ["Si", 0.6667, 0.6667, 0.4357], ["Si", 0.8333, 0.0, 0.4357], ["Si", 0.6667, 0.1667, 0.4357], ["Si", 0.8333, 0.5, 0.4357], ["Si", 0.0, 0.8333, 0.4357], ["Si", 0.0, 0.3333, 0.4357], ["C", 1.0, 0.5, 0.422], ["C", 0.1667, 0.8333, 0.422], ["C", 0.0, 0.0, 0.422], ["C", 0.1667, 0.3333, 0.422], ["C", 0.3333, 0.6667, 0.422], ["C", 0.3333, 0.1667, 0.422], ["C", 0.5, 0.5, 0.422], ["C", 0.6667, 0.8333, 0.422], ["C", 0.5, 1.0, 0.422], ["C", 0.6667, 0.3333, 0.422], ["C", 0.8333, 0.6667, 0.422], ["C", 0.8333, 0.1667, 0.422], ["Si", 1.0, 0.5, 0.3804], ["Si", 0.1667, 0.8333, 0.3804], ["Si", 0.0, 0.0, 0.3804], ["Si", 0.1667, 0.3333, 0.3804], ["Si", 0.3333, 0.6667, 0.3804], ["Si", 0.3333, 0.1667, 0.3804], ["Si", 0.5, 0.5, 0.3804], ["Si", 0.6667, 0.8333, 0.3804], ["Si", 0.5, 1.0, 0.3804], ["Si", 0.6667, 0.3333, 0.3804], ["Si", 0.8333, 0.6667, 0.3804], ["Si", 0.8333, 0.1667, 0.3804], ["C", 0.1667, 0.6667, 0.3666], ["C", 0.3333, 0.0, 0.3666], ["C", 0.1667, 0.1667, 0.3666], ["C", 0.3333, 0.5, 0.3666], ["C", 0.5, 0.8333, 0.3666], ["C", 0.5, 0.3333, 0.3666], ["C", 0.6667, 0.6667, 0.3666], ["C", 0.8333, 0.0, 0.3666], ["C", 0.6667, 0.1667, 0.3666], ["C", 0.8333, 0.5, 0.3666], ["C", 0.0, 0.8333, 0.3666], ["C", 0.0, 0.3333, 0.3666], ["H", 0.1667, 0.6667, 0.3431], ["H", 0.3333, 0.0, 0.3431], ["H", 0.1667, 0.1667, 0.3431], ["H", 0.3333, 0.5, 0.3431], ["H", 0.5, 0.8333, 0.3431], ["H", 0.5, 0.3333, 0.3431], ["H", 0.6667, 0.6667, 0.3431], ["H", 0.8333, 0.0, 0.3431], ["H", 0.6667, 0.1667, 0.3431], ["H", 0.8333, 0.5, 0.3431], ["H", 0.0, 0.8333, 0.3431], ["H", 0.0, 0.3333, 0.3431], ["Si", 0.0038, 0.5068, 0.997], ["Si", 0.1661, 0.8337, 0.9999], ["Si", 0.001, 0.0011, 0.0006], ["Si", 0.164, 0.3288, 0.9987], ["Si", 0.3364, 0.6676, 0.0004], ["Si", 0.3357, 0.1664, 0.9992], ["Si", 0.5013, 0.5031, 0.9998], ["Si", 0.6665, 0.835, 0.0007], ["Si", 0.5027, 0.9997, 0.0029], ["Si", 0.6682, 0.3375, 0.001], ["Si", 0.834, 0.6672, 0.0009], ["Si", 0.8332, 0.1654, 0.9998], ["C", 0.1694, 0.6682, 0.013], ["C", 0.3337, 0.9998, 0.0135], ["C", 0.1693, 0.1668, 0.0137], ["C", 0.3319, 0.4977, 0.0127], ["C", 0.5002, 0.8319, 0.0153], ["C", 0.4999, 0.3355, 0.0134], ["C", 0.6674, 0.6682, 0.0139], ["C", 0.8336, 0.0003, 0.0142], ["C", 0.6692, 0.1706, 0.0141], ["C", 0.8369, 0.5019, 0.0138], ["C", 0.0, 0.8339, 0.0138], ["C", 0.0001, 0.3361, 0.0118], ["Si", 0.167, 0.6666, 0.0548], ["Si", 0.3327, 0.9997, 0.0552], ["Si", 0.1674, 0.1669, 0.055], ["Si", 0.3328, 0.499, 0.0548], ["Si", 0.4997, 0.8324, 0.0559], ["Si", 0.4994, 0.3338, 0.0551], ["Si", 0.6667, 0.6669, 0.0553], ["Si", 0.8332, 0.9998, 0.0553], ["Si", 0.6678, 0.168, 0.0554], ["Si", 0.8345, 0.5002, 0.0551], ["Si", 0.9998, 0.8333, 0.0552], ["Si", 0.9998, 0.3343, 0.0543], ["C", 0.1667, 0.5, 0.069], ["C", 0.3333, 0.8333, 0.069], ["C", 0.1667, 1.0, 0.069], ["C", 0.3333, 0.3333, 0.069], ["C", 0.5, 0.6667, 0.069], ["C", 0.5, 0.1667, 0.069], ["C", 0.6667, 0.5, 0.069], ["C", 0.8333, 0.8333, 0.069], ["C", 0.6667, 1.0, 0.069], ["C", 0.8333, 0.3333, 0.069], ["C", 0.0, 0.6667, 0.069], ["C", 0.0, 0.1667, 0.069], ["Si", 0.1667, 0.5, 0.1105], ["Si", 0.3333, 0.8333, 0.1105], ["Si", 0.1667, 1.0, 0.1105], ["Si", 0.3333, 0.3333, 0.1105], ["Si", 0.5, 0.6667, 0.1105], ["Si", 0.5, 0.1667, 0.1105], ["Si", 0.6667, 0.5, 0.1105], ["Si", 0.8333, 0.8333, 0.1105], ["Si", 0.6667, 1.0, 0.1105], ["Si", 0.8333, 0.3333, 0.1105], ["Si", 0.0, 0.6667, 0.1105], ["Si", 0.0, 0.1667, 0.1105], ["C", 0.1667, 0.6667, 0.1244], ["C", 0.3333, 0.0, 0.1244], ["C", 0.1667, 0.1667, 0.1244], ["C", 0.3333, 0.5, 0.1244], ["C", 0.5, 0.8333, 0.1244], ["C", 0.5, 0.3333, 0.1244], ["C", 0.6667, 0.6667, 0.1244], ["C", 0.8333, 0.0, 0.1244], ["C", 0.6667, 0.1667, 0.1244], ["C", 0.8333, 0.5, 0.1244], ["C", 0.0, 0.8333, 0.1244], ["C", 0.0, 0.3333, 0.1244], ["Si", 0.1667, 0.6667, 0.1658], ["Si", 0.3333, 0.0, 0.1658], ["Si", 0.1667, 0.1667, 0.1658], ["Si", 0.3333, 0.5, 0.1658], ["Si", 0.5, 0.8333, 0.1658], ["Si", 0.5, 0.3333, 0.1658], ["Si", 0.6667, 0.6667, 0.1658], ["Si", 0.8333, 0.0, 0.1658], ["Si", 0.6667, 0.1667, 0.1658], ["Si", 0.8333, 0.5, 0.1658], ["Si", 0.0, 0.8333, 0.1658], ["Si", 0.0, 0.3333, 0.1658], ["C", 1.0, 0.5, 0.1795], ["C", 0.1667, 0.8333, 0.1795], ["C", 0.0, 0.0, 0.1795], ["C", 0.1667, 0.3333, 0.1795], ["C", 0.3333, 0.6667, 0.1795], ["C", 0.3333, 0.1667, 0.1795], ["C", 0.5, 0.5, 0.1795], ["C", 0.6667, 0.8333, 0.1795], ["C", 0.5, 1.0, 0.1795], ["C", 0.6667, 0.3333, 0.1795], ["C", 0.8333, 0.6667, 0.1795], ["C", 0.8333, 0.1667, 0.1795], ["Si", 1.0, 0.5, 0.221], ["Si", 0.1667, 0.8333, 0.221], ["Si", 0.0, 0.0, 0.221], ["Si", 0.1667, 0.3333, 0.221], ["Si", 0.3333, 0.6667, 0.221], ["Si", 0.3333, 0.1667, 0.221], ["Si", 0.5, 0.5, 0.221], ["Si", 0.6667, 0.8333, 0.221], ["Si", 0.5, 1.0, 0.221], ["Si", 0.6667, 0.3333, 0.221], ["Si", 0.8333, 0.6667, 0.221], ["Si", 0.8333, 0.1667, 0.221], ["C", 0.1667, 0.6667, 0.2349], ["C", 0.3333, 0.0, 0.2349], ["C", 0.1667, 0.1667, 0.2349], ["C", 0.3333, 0.5, 0.2349], ["C", 0.5, 0.8333, 0.2349], ["C", 0.5, 0.3333, 0.2349], ["C", 0.6667, 0.6667, 0.2349], ["C", 0.8333, 0.0, 0.2349], ["C", 0.6667, 0.1667, 0.2349], ["C", 0.8333, 0.5, 0.2349], ["C", 0.0, 0.8333, 0.2349], ["C", 0.0, 0.3333, 0.2349], ["H", 0.1667, 0.6667, 0.2584], ["H", 0.3333, 0.0, 0.2584], ["H", 0.1667, 0.1667, 0.2584], ["H", 0.3333, 0.5, 0.2584], ["H", 0.5, 0.8333, 0.2584], ["H", 0.5, 0.3333, 0.2584], ["H", 0.6667, 0.6667, 0.2584], ["H", 0.8333, 0.0, 0.2584], ["H", 0.6667, 0.1667, 0.2584], ["H", 0.8333, 0.5, 0.2584], ["H", 0.0, 0.8333, 0.2584], ["H", 0.0, 0.3333, 0.2584], ["O", 0.9716, 0.7958, 0.9139], ["O", 0.138, 0.1208, 0.6867], ["O", 0.5175, 0.5248, 0.9629], ["O", 0.3579, 0.6674, 0.9642], ["O", 0.1738, 0.5711, 0.7944], ["O", 0.5172, 0.3621, 0.9164], ["O", 0.1486, 0.3063, 0.9631], ["Ta", 0.211, 0.1861, 0.8072], ["Al", 0.8295, 0.8291, 0.9041], ["O", 0.6734, 0.332, 0.6369], ["Ta", 0.3152, 0.5101, 0.8158], ["O", 0.0667, 0.762, 0.7903], ["Ta", 0.055, 0.1472, 0.7248], ["O", 0.0033, 0.0109, 0.9652], ["O", 0.6697, 0.6683, 0.9188], ["O", 0.4521, 0.9089, 0.8654], ["O", 0.8243, 0.1577, 0.6394], ["O", 0.4983, 0.5126, 0.638], ["O", 0.9495, 0.9534, 0.7344], ["O", 0.9866, 0.5076, 0.639], ["O", 0.497, 0.6982, 0.7422], ["Ta", 0.6975, 0.4171, 0.7531], ["O", 0.9499, 0.567, 0.8337], ["Ta", 0.5349, 0.8531, 0.7173], ["O", 0.3486, 0.1652, 0.9634], ["O", 0.7603, 0.2225, 0.9159], ["O", 0.3924, 0.4949, 0.7799], ["O", 0.0348, 0.2982, 0.9082], ["Ta", 0.3854, 0.0299, 0.8462], ["O", 0.9585, 0.2132, 0.7519], ["Ta", 0.4859, 0.6521, 0.6631], ["O", 0.3714, 0.1171, 0.8797], ["O", 0.4135, 0.7742, 0.6868], ["O", 0.8256, 0.1466, 0.9638], ["O", 0.8881, 0.4412, 0.7496], ["O", 0.1587, 0.3239, 0.6371], ["O", 0.6529, 0.8335, 0.9645], ["Ta", 0.0579, 0.7009, 0.9315], ["O", 0.6378, 0.8086, 0.638], ["Ta", 0.7532, 0.3703, 0.8285], ["Ta", 0.9745, 0.8493, 0.7702], ["O", 0.3315, 0.1561, 0.6365], ["O", 0.1851, 0.4821, 0.7419], ["O", 0.4536, 0.937, 0.7417], ["O", 0.0419, 0.0384, 0.7879], ["O", 0.2239, 0.061, 0.8332], ["O", 0.7884, 0.8, 0.8662], ["O", 0.8654, 0.3297, 0.8015], ["O", 0.8459, 0.3306, 0.8617], ["O", 0.8153, 0.6355, 0.6358], ["O", 0.5082, 0.0167, 0.6356], ["Ta", 0.1288, 0.6885, 0.8211], ["O", 0.1268, 0.3236, 0.7993], ["O", 0.8259, 0.6531, 0.9647], ["O", 0.2009, 0.8218, 0.8532], ["Ta", 0.3801, 0.0395, 0.7653], ["O", 0.5727, 0.1944, 0.8334], ["Al", 0.3496, 0.0183, 0.6528], ["Ta", 0.5022, 0.6842, 0.9372], ["O", 0.3684, 0.9542, 0.8019], ["O", 0.5259, 0.9969, 0.9681], ["O", 0.31, 0.354, 0.8351], ["O", 0.5671, 0.221, 0.7513], ["O", 0.1832, 0.1349, 0.9161], ["O", 0.8411, 0.5075, 0.9165], ["O", 0.472, 0.0953, 0.6827], ["Ta", 0.8254, 0.4946, 0.6603], ["O", 0.1499, 0.8268, 0.9643], ["O", 0.503, 0.0869, 0.9229], ["O", 0.3561, 0.1984, 0.7836], ["O", 0.8247, 0.7728, 0.802], ["O", 0.5193, 0.6452, 0.8289], ["Ta", 0.035, 0.1642, 0.6601], ["O", 0.8353, 0.6871, 0.7469], ["O", 0.9793, 0.9995, 0.6366], ["O", 0.6667, 0.3571, 0.965], ["Ta", 0.6569, 0.1406, 0.6697], ["O", 0.5818, 0.488, 0.7325], ["Ta", 0.0156, 0.3873, 0.7711], ["Ta", 0.3604, 0.4858, 0.7369], ["O", 0.9629, 0.2045, 0.6945], ["O", 0.3429, 0.6518, 0.6372], ["Ta", 0.7074, 0.6786, 0.8346], ["O", 0.6918, 0.5033, 0.8463], ["Ta", 0.6537, 0.044, 0.9365], ["O", 0.6473, 0.747, 0.6953], ["O", 0.5615, 0.8645, 0.916], ["O", 0.2472, 0.271, 0.7372], ["Ta", 0.9209, 0.3794, 0.8989], ["O", 0.1928, 0.9527, 0.7519], ["O", 0.0151, 0.536, 0.9611], ["O", 0.2009, 0.8594, 0.6388], ["O", 0.0875, 0.5825, 0.8978], ["Al", 0.7206, 0.6552, 0.7156], ["Ta", 0.3062, 0.7353, 0.8838], ["Ta", 0.6871, 0.5031, 0.938], ["O", 0.6931, 0.4428, 0.7924], ["Ta", 0.0388, 0.1508, 0.9345], ["O", 0.3701, 0.6182, 0.9041], ["Ta", 0.3847, 0.1662, 0.9214], ["O", 0.3845, 0.5102, 0.6944], ["O", 0.6842, 0.0264, 0.6967], ["O", 0.7712, 0.3242, 0.6859], ["O", 0.2518, 0.8198, 0.9143], ["O", 0.8104, 0.5924, 0.6923], ["O", 0.8575, 0.9993, 0.9165], ["O", 0.2536, 0.6154, 0.8461]]}, "definitions": "The barrier for holes is the channel's valence edge less the insulator's, and that for electrons is the insulator's conduction edge less the channel's. By our own rule, the glass's valence edge passes over one filled level for every 20 anions, which in oxides usually puts it 0.2 to 0.7 eV under the highest, and with nitrogen can put it further. Its conduction edge passes over up to as many empty levels that are spread over fewer than ten atoms.", "notes_on_the_results": {"known_limit": "Against 12 measured cases on GaN and SiC, ten of this method's conduction edges were within about 0.8 eV, as often high as low. MgO's was about 3 eV too low, and that of an oxide of Al and Ti 1.5 eV too high. So a change in the barrier for electrons between insulators was no better than predicting none. "}, "run_times": ["r²SCAN and HSE06 on the channel's crystal (8 atoms): 8 s on 16 vCPUs (Intel Xeon).", "melt, quench and vibrations of the glass with PET-MAD, 6 runs (102 atoms): 797 to 1,451 s each on 4 vCPUs (AMD EPYC, Intel Xeon).", "r²SCAN relaxation of the glass in the DFT code, 6 runs (102 atoms): 92 to 294 s each on 16 vCPUs (AMD EPYC).", "levels of the glass in the DFT code, once with HSE06 and twice with dielectric-dependent PBE0, 6 runs (102 atoms): 207 to 438 s each on 16 vCPUs (AMD EPYC, Intel Xeon).", "melt and quench of the insulator on the channel with PET-MAD, 10 runs (275 atoms): 552 to 1,570 s each on 16 vCPUs (AMD EPYC, Intel Xeon).", "r²SCAN relaxation of the stack in the DFT code, 10 runs (371 atoms): 209 to 370 s each on 16 vCPUs (AMD EPYC, Intel Xeon)."]}